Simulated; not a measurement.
{"formula": "CsGdHgSe3", "space_group": "Cmcm", "property": "phonon spectrum", "method": {"name": "harmonic phonons by finite displacements in r²SCAN+rVV10", "program": "The DFT code for the forces and phonopy 4.13 for the interpolation, with our own scripts for the force constants and sums", "known_error": "In our tests of r²SCAN on magnetic insulators, mostly with a U, the highest optical frequency at Γ, without any longitudinal shift, was typically 1% from the measured one and at worst 35% (17 crystals), and the entropy, which lacks the spins' part, up to 22% too low (4)."}, "notes": ["The force constants are from frozen waves at 8 distinct wavevectors, on a superlattice that is at least 8 Å across.", "Its magnetic state has less symmetry than its space group, as has any distortion that comes with it, which can split modes, and where it makes two kinds of one named point, the softer is listed.", "The LO–TO splitting is from Born charges and ε∞ found by perturbation theory with PBEsol, on the crystal as relaxed in PBEsol, so the longitudinal modes and the highest frequency are less sure than the rest.", "The optical frequencies at Γ are without the shift of the longitudinal modes.", "On a superlattice under 10 Å across the displacements may be off by 5% or more, since it has few of the long waves on which they rest.", "The sums over the modes are given whether or not the crystal survives to each temperature, and leave out anharmonicity, thermal expansion and the spins' part.", "An instability between the calculated wavevectors could be missed, as could a weak one to a uniform strain.", "The Debye temperature is that of a Debye spectrum with the same mean frequency, and can lie far from the usual one, which rests on the sound waves.", "The dispersion's lines are in the reciprocal axes of the conventional cell, and run from Γ up to the wave that doubles the primitive cell. A point with * is interpolated, which is least sure for the lowest branches, and can make a real mode imaginary. At ζ = 0 the longitudinal modes have their shift for that direction. On a superlattice under 10 Å across, a low mode with * can be off by half or more, as one was in our test of HfVGe. The moments make some equivalent directions unlike. Each line is only one of those, and its indices don't say which.", "Wavevectors q are in the reciprocal axes of the conventional cell. After ≡ comes the shortest equivalent one.", "The values leave out spin–orbit coupling.", "The remaining notes are on the crystal's structure and ground state.", "The gap in r²SCAN+rVV10 is typically 20 to 30% too narrow, by our tests.", "r²SCAN+rVV10 can choose the wrong magnetic order, or give one to a crystal that really has none."], "values": {"has_imaginary_modes": false, "highest_frequency_cm-1": 200, "optical_frequencies_at_gamma_cm-1": [34, 34, 37, 44, 44, 46, 49, 51, 53, 55, 60, 70, 74, 75, 100, 112, 113, 115, 115, 123, 128, 136, 136, 140, 144, 144, 154, 162, 165, 179, 186, 193, 196], "highest_longitudinal_frequency_at_gamma_cm-1": 200, "frequencies_at_zone_boundary_cm-1": {"q = (1, 0, 0) ≡ (0, 1, 0)": [20, 24, 32, 36, 39, 40, 42, 42, 44, 45, 48, 50, 58, 61, 62, 75, 75, 104, 111, 113, 115, 115, 123, 128, 136, 137, 142, 145, 146, 151, 164, 167, 179, 190, 196, 200], "q = (0, 0, 1/2)": [20, 20, 24, 24, 38, 38, 44, 44, 50, 50, 53, 53, 54, 54, 73, 73, 84, 84, 112, 112, 115, 115, 132, 132, 136, 136, 148, 148, 155, 155, 172, 172, 180, 180, 199, 199], "q = (1, 0, 1/2) ≡ (0, 1, 1/2)": [28, 28, 33, 33, 42, 42, 44, 44, 49, 49, 49, 49, 53, 53, 64, 64, 88, 88, 112, 112, 115, 115, 132, 132, 136, 136, 145, 145, 158, 158, 165, 165, 180, 180, 200, 200], "q = (1/2, 1/2, 0)": [31, 36, 38, 40, 42, 50, 53, 56, 59, 60, 64, 64, 65, 67, 70, 93, 98, 98, 110, 120, 127, 128, 130, 131, 138, 140, 145, 147, 154, 158, 163, 163, 175, 176, 189, 194], "q = (1/2, 1/2, 1/2)": [32, 32, 42, 42, 46, 46, 53, 53, 59, 59, 64, 64, 67, 67, 84, 84, 96, 96, 113, 113, 127, 127, 130, 130, 140, 140, 154, 154, 154, 154, 159, 159, 175, 175, 193, 193]}, "dispersion_cm-1": {"(ζ, 0, 0)": {"ζ = 0": [0, 0, 0, 34, 34, 37, 44, 45, 46, 49, 51, 54, 55, 60, 70, 74, 75, 100, 112, 113, 115, 123, 128, 135, 136, 140, 144, 144, 154, 162, 165, 169, 179, 186, 193, 196], "ζ = 1/2*": [33, 36, 38, 39, 40, 49, 53, 56, 59, 60, 65, 65, 66, 67, 69, 93, 98, 98, 110, 119, 127, 127, 130, 131, 138, 141, 145, 147, 154, 158, 163, 163, 175, 176, 189, 194], "ζ = 1": [20, 24, 32, 36, 39, 40, 42, 42, 44, 45, 48, 50, 58, 61, 62, 75, 75, 104, 111, 113, 115, 115, 123, 128, 136, 137, 142, 145, 146, 151, 164, 167, 179, 190, 196, 200]}, "(0, ζ, 0)": {"ζ = 0": [0, 0, 0, 34, 34, 37, 44, 44, 48, 49, 51, 53, 55, 60, 70, 74, 86, 100, 112, 113, 115, 115, 123, 128, 136, 136, 140, 144, 144, 155, 165, 167, 179, 193, 194, 196], "ζ = 1/2*": [13, 16, 23, 34, 36, 37, 43, 44, 45, 47, 50, 51, 55, 62, 66, 74, 81, 103, 112, 113, 115, 115, 123, 128, 136, 136, 141, 144, 145, 154, 164, 166, 179, 191, 195, 198], "ζ = 1": [20, 24, 32, 36, 39, 40, 42, 42, 44, 45, 48, 50, 58, 61, 62, 75, 75, 104, 111, 113, 115, 115, 123, 128, 136, 137, 142, 145, 146, 151, 164, 167, 179, 190, 196, 200]}, "(0, 0, ζ)": {"ζ = 0": [0, 0, 0, 34, 34, 38, 44, 44, 46, 49, 51, 53, 56, 60, 70, 75, 75, 100, 112, 113, 115, 115, 128, 136, 136, 140, 142, 144, 154, 162, 165, 170, 179, 186, 193, 200], "ζ = 1/4*": [10, 13, 25, 29, 32, 41, 43, 44, 44, 51, 52, 53, 56, 58, 71, 75, 77, 95, 112, 113, 115, 115, 129, 136, 136, 136, 145, 148, 152, 160, 168, 171, 179, 183, 196, 200], "ζ = 1/2": [20, 20, 24, 24, 38, 38, 44, 44, 50, 50, 53, 53, 54, 54, 73, 73, 84, 84, 112, 112, 115, 115, 132, 132, 136, 136, 148, 148, 155, 155, 172, 172, 180, 180, 199, 199]}}, "density_of_states": {"bin_width_cm-1": 10, "percent_of_modes": [0, 0, 3, 7, 10, 11, 8, 3, 2, 4, 0, 7, 5, 7, 7, 6, 5, 5, 1, 5]}, "mean_frequency_cm-1": 102, "mean_frequency_by_element_cm-1": {"Cs": 56, "Gd": 95, "Hg": 68, "Se": 132}, "debye_temperature_of_the_mean_frequency_K": 197, "widest_gap_cm-1": 0, "zero_point_energy_meV_per_atom": 19.1, "vibrational_free_energy_meV_per_atom": {"50 K": 17, "100 K": 9, "200 K": -22, "298 K": -65, "600 K": -241, "1000 K": -535}, "vibrational_entropy_J_per_K_mol_atoms": {"50 K": 9.8, "100 K": 21.7, "200 K": 37.1, "298 K": 46.7, "600 K": 63.9, "1000 K": 76.6}, "isochoric_heat_capacity_J_per_K_mol_atoms": {"50 K": 13.4, "100 K": 20.4, "200 K": 23.6, "298 K": 24.3, "600 K": 24.8, "1000 K": 24.9}, "isochoric_specific_heat_at_298_K_J_per_g_K": 0.201, "mean_on_site_force_constant_N_per_m": {"Cs": 26, "Gd": 101, "Hg": 85, "Se": 89}, "rms_displacement_along_one_axis_at_298_K_Å": {"Cs": 0.154, "Gd": 0.107, "Hg": 0.14, "Se": 0.112}, "rms_displacement_along_one_axis_at_0_K_Å": {"Cs": 0.05, "Gd": 0.038, "Hg": 0.042, "Se": 0.045}, "rms_displacement_by_axis_at_298_K_Å": {"Cs": {"a": 0.144, "b": 0.133, "c": 0.18}, "Gd": {"a": 0.095, "b": 0.125, "c": 0.099}, "Hg": {"a": 0.14, "b": 0.165, "c": 0.108}, "Se": {"a": 0.11, "b": 0.119, "c": 0.108}}}, "structure": {"cell": {"a": 4.27, "b": 15.812, "c": 11.096}, "sites": [["Cs", "4c", 0, 0.2564, 0.25], ["Gd", "4a", 0, 0, 0], ["Hg", "4c", 0, 0.5479, 0.25], ["Se", "4c", 0, 0.9395, 0.25], ["Se", "8f", 0, 0.3768, 0.5421]], "relaxed_in": "r²SCAN+rVV10", "starting_structure": "a measured one from the Crystallography Open Database"}, "ground_state": {"method": "r²SCAN+rVV10", "program": "dft", "energy_above_hull_meV_per_atom": 0, "magnetic_order": "antiferromagnetic"}, "notes_on_the_results": {"notes": ["The zone's boundary is listed only where a wave doubles the cell. The softest mode there has 36% of its kinetic energy on Se, 33% on Hg and 31% on Gd, and moves the atoms mostly along c.", "The spectrum has no gap wider than 6 cm⁻¹.", "The forces are those of its calculated antiferromagnetic order at 0 K."]}, "run_times": {"this_property": ["r²SCAN+rVV10 single point, 97 runs (spin-polarised): from 28 s (24 atoms, 32 k-points) to 2.6 min (48 atoms, 16 k-points) on 16 vCPUs (AMD EPYC), summing to 2.1 h.", "PBEsol single point (24 atoms, 12 k-points, spin-polarised): 22 s on 4 vCPUs (AMD EPYC).", "PBEsol single point (24 atoms, 60 k-points, spin-polarised): 19 s on 16 vCPUs (AMD EPYC).", "PBEsol relaxation (24 atoms, 12 k-points, spin-polarised, 5 steps): 18 s on 16 vCPUs (AMD EPYC).", "PBEsol single point with band energies, 2 runs (24 atoms, 60 k-points, spin-polarised): 39 s (bands at 19 k-points) and 69 s (bands at 51 k-points) on 16 vCPUs (AMD EPYC).", "PBEsol DFPT permittivity and Born charges with their ground state (24 atoms, 36 k-points, further k-points of its own for the field's response, spin-polarised): 4.1 min on 16 vCPUs (AMD EPYC).", "phonopy, phonon spectrum and thermal properties from given force constants (12 atoms): 3 s on 4 vCPUs (AMD EPYC).", "phonopy, phonon density of states from given force constants (12 atoms): 2 s on 4 vCPUs (AMD EPYC).", "phonopy, phonon dispersion from given force constants (12 atoms): 2 s on 4 vCPUs (AMD EPYC).", "Together these used 36 vCPU-hours."]}}